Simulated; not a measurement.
{"property": "XPS core-level shifts at a defect", "host": "silicon", "formula": "Si", "space_group": "Fd-3m", "defect": "an interstitial Ge", "symbol": "Ge_i(0)", "charge": 0, "series": ["Core-level shifts of Ge in silicon", "Core-level shifts of the host's atoms around an interstitial guest in silicon"], "method": "Every value is calculated by DFT, and not measured, in the plane-wave PAW program VASP 6.6.1. The cell has 216 sites, on a lattice from r²SCAN in our DFT code, with one mean-value k-point, a cutoff of 410 eV, a finer grid for the density than usual and the PAW files Ge_d_GW and Si_GW. The start is the lowest state of this charge in an earlier search of many sites, shapes and spins, in r²SCAN and HSE06. Its relaxation is in the meta-GGA r²SCAN, as a closed shell. That state's bonds, charges and core levels are used to choose at most three atoms, within 5.5 Å of the defect. On that structure, r²SCAN, the screened hybrid HSE06 and the GGA PBEsol give each one's binding energy as the difference of two total energies (ΔSCF), without and with a whole core hole. Its electron leaves the cell, the valence electrons relax, and the atoms and the other core electrons are held. The hole has no spin, and there is no spin–orbit coupling. Such an energy holds a constant of the PAW file, so only its shift is given, from a reference in the same supercell. Our own code aligns each cell with the perfect one by its far atoms' core levels, and takes out the potential of a charged defect's images, as Kumagai and Oba's point charges (Phys. Rev. B 89, 195205) in the crystal's calculated static permittivity. The warm-ups start from neutral atoms' density, which in a charged cell draws a harmless warning from VASP's mixer (BRMIX).", "definitions": "A positive shift is to a higher binding energy. It's that between two peaks of one sample, with one Fermi level, in the limit of few defects. A defect that moves the Fermi level also moves all the peaks together, which isn't counted. A charged defect's own potential is counted, with no screening by free carriers or by a nearby defect of the other sign. The initial-state part is from the Kohn–Sham core level in the ground state, and the screening part is the rest, which is negative where the electrons screen the hole better than at the reference. The final state is the one that an SCF with a closed shell reached, and there are no satellites, widths or intensities. Few atoms lie beside a dilute defect, so a shift doesn't show that its peak could be seen. A small v is a vacancy.", "lab_check": "This method missed its lab check, whose mark was a mean miss of 25%. On 36 shifts of a host's atom with one or two known bonds changed, r²SCAN's mean miss was 0.63 eV, or 56% of the measured shifts' mean size (59% in HSE06 and 52% in PBEsol). Of the 34 that were measured at 0.3 eV or more, it gave 33 the right sign and 1 almost no shift, but it gave the smaller shift of Si–H in silicon the wrong sign. All are lines of O, C, Si, Ge or As, so no metal's line was checked, and none was measured at a lone defect in a bulk crystal. They are of the same bond at a surface, at an interface or in a film, where its strain, screening and charge differ. Our shift was too large in 13 of the 14 where our defect was charged (mostly O–H), and too small in 15 of the 22 where it was neutral. On 6 shifts between two forms of a guest, mostly in heavily doped or implanted samples, r²SCAN's mean miss was 2.55 eV (89%), with every sign right. Most of that miss is from two shifts in SiO₂ between forms of opposite charge, which it made about 2.5 times too large.", "known_error": "In our tests in r²SCAN, a cell about twice as large moved 35 shifts at 16 charged defects by a mean 0.02 eV (1.5% of their mean size) and at most 0.08, and 12 shifts at 6 neutral ones by a mean 0.04 eV (6%) and at most 0.15, at a deep defect in silicon. A cutoff of 600 eV with harder PAW files for the light elements moved 20 shifts by a mean 0.01 eV (0.7%). Like atoms' core levels in the perfect cells differ by up to 0.04 eV, and mostly by under 0.01, so a shift of under 0.1 eV means little. Searching 47 defects again, with three times the random moves, found a state that was over 0.1 eV lower at 5 of their 154 stable charges (3%), all in oxides.", "notes": ["With one k-point, atoms that should be alike beside a deep defect in silicon can differ in their places and shifts, and the most shifted of them is the one given. ", "In our tests on a few gas molecules, the frozen core of this PAW file for Si made Si 2p shifts about 10% larger than all-electron ΔSCF's in PySCF with bonds to F or Cl, and about 20% with bonds to O."], "lines": [{"line": "Ge 2p", "atom": "Ge2", "which": "the defect's own Ge", "neighbours_in_r²SCAN": "7 Si at 2.37 to 2.91 Å", "against": "the line of Ge_Si(0) in the same crystal", "shift_eV": {"r²SCAN": 0.0, "HSE06": 0.0, "PBEsol": 0.02}, "agreement_between_methods": "The three methods agree that it's within 0.1 eV of zero. They span 0.02 eV.", "parts_in_r²SCAN_eV": {"initial_state": 0.17, "screening": -0.17}, "alignment_and_images_included_in_r²SCAN_eV": 0.05, "reference_sites_in_r²SCAN": [{"neighbours": "4 Si at 2.39 to 2.40 Å"}]}, {"line": "Si 2p", "atom": "Si1", "which": "part of the defect itself, on no site of Si's own or sharing one", "neighbours_in_r²SCAN": "6 Si at 2.32 to 2.95 Å and 1 Ge at 2.45 Å", "against": "the line of Si in the perfect crystal", "shift_eV": {"r²SCAN": -0.05, "HSE06": -0.06, "PBEsol": 0.0}, "agreement_between_methods": "The three methods agree that it's within 0.1 eV of zero. They span 0.06 eV.", "parts_in_r²SCAN_eV": {"initial_state": 0.21, "screening": -0.26}, "alignment_and_images_included_in_r²SCAN_eV": 0.04, "reference_sites_in_r²SCAN": [{"neighbours": "4 Si at 2.36 Å"}]}, {"line": "Si 2p", "atom": "Si5", "which": "of the Si at and around the defect, the one with the largest initial-state shift, which is bonded to the defect's own Si", "neighbours_in_r²SCAN": "4 Si at 2.34 to 2.48 Å and 1 Ge at 2.54 Å", "against": "the line of Si in the perfect crystal", "shift_eV": {"r²SCAN": 0.33, "HSE06": 0.32, "PBEsol": 0.31}, "agreement_between_methods": "The three methods agree on the sign. They span 0.02 eV, or 6% of their mean size.", "parts_in_r²SCAN_eV": {"initial_state": 0.45, "screening": -0.12}, "alignment_and_images_included_in_r²SCAN_eV": 0.04, "reference_sites_in_r²SCAN": [{"neighbours": "4 Si at 2.36 Å"}]}], "structure_in_r²SCAN": {"shape": "One Si lies between the sites, with 6 Si at 2.32 to 2.95 Å and 1 Ge at 2.45 Å. One Ge lies between the sites, with 7 Si at 2.37 to 2.91 Å. A 4-fold site of Si is empty, 1.39 Å from the Si and 1.44 Å from the Ge. Those two atoms are 2.45 Å apart.", "largest_force_eV_per_Å": 0.03, "triplet_above_the_closed_shell_at_this_structure_and_k_point_eV": 0.69, "nearest_and_most_shifted_atoms": {"columns": "atom, x, y and z (Å from the defect's middle), and initial-state shift (eV; Ge 2p and Si 2p) from its own site in the perfect crystal, or for one of the defect's own atoms from its reference", "rows": ["Si1 0.860 -0.235 0.861 +0.21", "Ge2 -0.877 -0.231 -0.872 +0.17", "Si3 1.470 1.909 1.485 -0.10", "Si4 -1.506 1.969 -1.488 -0.07", "Si5 -1.418 -0.985 1.497 +0.45", "Si6 1.496 -1.012 -1.414 +0.44", "Si7 -2.817 0.531 -2.824 -0.01", "Si8 -2.724 -2.257 -0.027 +0.28", "Si9 2.822 0.513 2.815 -0.03", "Si10 -0.002 -2.272 -2.747 +0.20", "Si11 0.071 -2.280 2.772 +0.24", "Si12 2.798 -2.297 0.046 +0.15", "Si13 -4.084 -0.873 -1.386 +0.07", "Si14 -1.376 -0.876 -4.083 +0.08", "Si15 4.114 -0.882 1.405 +0.05", "Si16 1.414 -0.878 4.115 +0.05", "Si17 4.173 1.846 4.169 -0.15"]}, "references": {"Ge_Si(0)": "One Ge lies on a 4-fold site of Si, with 4 Si at 2.39 to 2.40 Å."}, "primitive_cell_Å": ["0.0000 2.7221 -2.7221", "-2.7221 -2.7221 0.0000", "0.0000 2.7221 2.7221"], "supercell_matrix": [[-3, -6, -3], [-3, 0, 3], [-3, 0, -3]], "nearest_image_Å": 16.3}, "run_times": ["r²SCAN relaxation in VASP, with core levels and a triplet's single point, 2 runs (216 to 217 atoms): 958 to 1,030 s each on 16 vCPUs (AMD EPYC).", "r²SCAN relaxation of the perfect cell in VASP, with core levels (216 atoms): 643 s on 16 vCPUs (AMD EPYC).", "r²SCAN single point in VASP, and its Bader charges in critic2 (216 atoms): 1,472 s on 16 vCPUs (AMD EPYC).", "r²SCAN single points without a core hole and with each, in VASP, from a semilocal warm-up, 3 runs (216 to 217 atoms): 648 to 1,186 s each on 16 vCPUs (Intel Xeon).", "HSE06 single point without a core hole, in VASP, from a semilocal warm-up, 3 runs (216 to 217 atoms): 1,165 to 2,014 s each on 16 vCPUs (AMD EPYC, Intel Xeon).", "HSE06 single point with a core hole, in VASP, from a semilocal warm-up, 5 runs (216 to 217 atoms): 1,073 to 2,034 s each on 16 vCPUs (AMD EPYC, Intel Xeon).", "PBEsol single points without a core hole and with each, in VASP, from a semilocal warm-up, 3 runs (216 to 217 atoms): 422 to 1,208 s each on 16 vCPUs (AMD EPYC).", "PBEsol single point without a core hole, in VASP, from a semilocal warm-up (216 atoms): 143 s on 16 vCPUs (Intel Xeon)."]}